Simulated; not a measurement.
{"formula": "MgSn4As5", "space_group": "P3m1", "property": "Mössbauer parameters", "of": {"nucleus": "119Sn"}, "method": {"name": "r²SCAN+rVV10", "program": "dft", "known_error": "In our tests its isomer shifts missed 27 measured ones by 0.12 mm/s on average, and its splittings were typically a quarter off, and too large for tin(II)."}, "notes": ["The parameters are for atoms at rest. Velocities are for the γ ray of 23.87 keV. The splitting has the sign of eQVzz, for the excited level's tabulated quadrupole moment Q of −132 mb (Stone, IAEA, INDC(NDS)-0833, 2021). A site's number counts its element's sites in the structure's order.", "The isomer shift is against CaSnO₃ or SnO₂, from the density at the nucleus by a straight line that is fitted to the measured shifts of 27 sites. How well it ranks similar crystals hasn't been tested.", "Spin–orbit coupling is left out, which can move the gradients at and beside Sn. In our tests it moved some heavy elements' by next to nothing, and Bi's in Bi₂Se₃ by over half."], "structure": {"cell": {"a": 4.141, "c": 41.287}, "sites": [["Mg", "1a", 0, 0, 0], ["Mg", "1a", 0, 0, 0.1714], ["Sn", "1a", 0, 0, 0.3619], ["Sn", "1a", 0, 0, 0.5778], ["Sn", "1a", 0, 0, 0.7961], ["Sn", "1b", "1/3", "2/3", 0.0949], ["Sn", "1b", "1/3", "2/3", 0.2663], ["Sn", "1b", "1/3", "2/3", 0.4828], ["Sn", "1b", "1/3", "2/3", 0.701], ["Sn", "1b", "1/3", "2/3", 0.9206], ["As", "1a", 0, 0, 0.0664], ["As", "1a", 0, 0, 0.2382], ["As", "1a", 0, 0, 0.4542], ["As", "1a", 0, 0, 0.6725], ["As", "1a", 0, 0, 0.8917], ["As", "1b", "1/3", "2/3", 0.156], ["As", "1b", "1/3", "2/3", 0.3301], ["As", "1b", "1/3", "2/3", 0.5463], ["As", "1b", "1/3", "2/3", 0.7645], ["As", "1b", "1/3", "2/3", 0.9826]], "relaxed_in": "r²SCAN+rVV10", "starting_structure": "a calculated one from the Alexandria database"}, "values": {"sites": {"Sn1": {"isomer_shift_mm_per_s": 2.93, "quadrupole_splitting_mm_per_s": 0.61, "Vzz_1e21_V_per_m2": -7.38, "asymmetry": 0, "Vzz_axis": "along c"}, "Sn2": {"isomer_shift_mm_per_s": 2.92, "quadrupole_splitting_mm_per_s": 0.74, "Vzz_1e21_V_per_m2": -8.93, "asymmetry": 0, "Vzz_axis": "along c"}, "Sn3": {"isomer_shift_mm_per_s": 2.93, "quadrupole_splitting_mm_per_s": 0.74, "Vzz_1e21_V_per_m2": -8.87, "asymmetry": 0, "Vzz_axis": "along c"}, "Sn4": {"isomer_shift_mm_per_s": 1.8, "quadrupole_splitting_mm_per_s": 0.88, "Vzz_1e21_V_per_m2": -10.6, "asymmetry": 0, "Vzz_axis": "along c (towards a neighbouring As)"}, "Sn5": {"isomer_shift_mm_per_s": 2.06, "quadrupole_splitting_mm_per_s": 0.28, "Vzz_1e21_V_per_m2": -3.35, "asymmetry": 0, "Vzz_axis": "along c (towards a neighbouring As)"}, "Sn6": {"isomer_shift_mm_per_s": 1.91, "quadrupole_splitting_mm_per_s": 0.07, "Vzz_1e21_V_per_m2": -0.83, "asymmetry": 0, "Vzz_axis": "along c (towards a neighbouring As)"}, "Sn7": {"isomer_shift_mm_per_s": 1.9, "quadrupole_splitting_mm_per_s": 0.07, "Vzz_1e21_V_per_m2": -0.86, "asymmetry": 0, "Vzz_axis": "along c (towards a neighbouring As)"}, "Sn8": {"isomer_shift_mm_per_s": 1.8, "quadrupole_splitting_mm_per_s": 0.33, "Vzz_1e21_V_per_m2": -4.04, "asymmetry": 0, "Vzz_axis": "along c (towards a neighbouring As)"}}, "mean_isomer_shift_mm_per_s": 2.28}, "ground_state": {"method": "r²SCAN+rVV10", "program": "dft", "energy_above_hull_meV_per_atom": 105, "magnetic_order": "none"}, "notes_on_the_results": {"notes": ["By Löwdin's projections, Sn2's valence shell holds 1.72 s and 2.07 p electrons, of which the p orbital along the axis of Vzz holds 0.84 electrons, and the two across it 0.62 each on average; Sn3's valence shell holds 1.72 s and 2.07 p electrons, of which the p orbital along the axis of Vzz holds 0.84 electrons, and the two across it 0.61 each on average; Sn4's valence shell holds 1.31 s and 2.21 p electrons, of which the p orbital along the axis of Vzz holds 0.77 electrons, and the two across it 0.72 each on average. These counts move charge from anions to cations, so they compare only between sites with like neighbours, and to about 0.03 electron. In our tests such counts followed large changes of a gradient, but not always those of about 10%. In a few test crystals an s electron was worth about +3.6 mm/s of shift, and a p electron −0.4."]}, "run_times": {"this_property": ["r²SCAN+rVV10 single point with electric field gradients, 2 runs (20 atoms): 48 s (144 k-points) and 78 s (441 k-points) on 16 vCPUs (AMD EPYC).", "r²SCAN+rVV10 single point (20 atoms, 144 k-points): 56 s on 16 vCPUs (Intel Xeon).", "Together these used 49 vCPU-minutes."]}}